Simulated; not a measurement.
{"formula": "Ti8Zn2C3N3", "space_group": "P-3m1", "property": "optical response and colour of a metal", "method": {"name": "r²SCAN", "program": "dft", "known_error": "In our tests on 21 metals, its reflectance near 633 nm missed the measured one by 4 percentage points in the median, but by 19 to 28 in copper, TiN and AuAl₂, and in an earlier test by 38 in VN."}, "notes": ["The spectrum is that of independent particles, without local fields or spin–orbit coupling. The free electrons' damping isn't calculated, but taken as 0.1 eV. The transitions between bands are smeared by 0.1 eV, and their lifetimes, which would smooth peaks and dips, are left out.", "A reflectance is a flat surface's at normal incidence, and the colour is that of its mirror reflection in daylight. They and ε are means over polarisations. The film is free-standing and has that mean ε, and the sunlight is AM1.5G. The sphere is far smaller than the wavelength, and a value for a range is a mean over photon energy. The dip is the lowest clear local minimum from 390 to 750 nm, and its place is only rough.", "The lowest plasmon is taken as the first energy at which ε₁ rises through zero with an ε₂ under 2, or under 5 if that zero is sharp. The strongest peak of energy loss can lie far higher. Over 8 eV ε₁ often grazes zero, so the plasmon can be many eV wide, and another zero could have counted. Its energy hasn't been tested against measurement."], "values": {"unscreened_plasma_energy_of_free_electrons_eV": 3.04, "least_unscreened_plasma_energy_over_polarisations_eV": 1.45, "polarisation_of_plasmon_and_onset": "across c", "lowest_plasmon_eV": 12.6, "interband_onset_eV": null, "reflectance_percent": {"450 nm": 48, "550 nm": 50, "633 nm": 51, "650 nm": 51}, "permittivity_at_633_nm": {"ε1": 0.73, "ε2": 18}, "dip_in_reflectance": {"wavelength_nm": 510, "reflectance_percent": 45}, "interband_ε2": {"0.5 eV": 55, "0.75 eV": 48, "1 eV": 34, "1.25 eV": 30, "1.5 eV": 24, "2 eV": 18, "3 eV": 13, "5 eV": 11}, "colour_CIELAB": {"L*": 76, "a*": 3, "b*": 2, "C*": 4}, "sunlight_absorbed_by_an_opaque_piece_percent": 44, "daylight_through_a_10_nm_film_percent": 29, "width_of_hyperbolic_range_eV": 0.0, "absorption_of_a_small_sphere_in_water_um2_per_um3": {"400 to 700 nm": 17, "700 to 1350 nm": 5.6}, "mean_interband_ε2_from_800_to_2500_nm": 36}, "structure": {"cell": {"a": 3.035, "c": 23.234}, "sites": [["Ti", "2c", 0, 0, 0.1564], ["Ti", "2c", 0, 0, 0.3475], ["Ti", "2d", "1/3", "2/3", 0.0521], ["Ti", "2d", "1/3", "2/3", 0.4468], ["Zn", "2d", "1/3", "2/3", 0.253], ["C", "1a", 0, 0, 0], ["C", "2d", "1/3", "2/3", 0.8896], ["N", "1b", 0, 0, 0.5], ["N", "2d", "1/3", "2/3", 0.6052]], "relaxed_in": "r²SCAN", "starting_structure": "a calculated one from the Open Quantum Materials Database"}, "ground_state": {"method": "r²SCAN", "program": "dft", "energy_above_hull_meV_per_atom": 62, "magnetic_order": "none"}, "notes_on_the_results": {"notes": ["The free electrons' plasma energy is 3.04 eV (3.6 across c and 1.5 along c). The plasmon is given for light polarised across c, where the crystal conducts best. That polarisation's ε₁ first rises through zero at 1.84 eV, but with an ε₂ of 17 that is too damped to count as a plasmon. The lowest zero that is sharp, or has little loss, is the plasmon at 12.60 eV.", "Up to 8 eV, the mean ε₂ of the transitions between bands has a local peak of 11 at 5.1 eV. For light polarised across c, the ε₂ of the transitions between bands is already over 1 at 0.3 eV, the lowest energy that is looked at, so no onset is given. A clear window, in which it stays under 1 just above the plasmon, is looked for only where the plasmon lies under 5 eV.", "At 633 nm, by axis, ε is 1.7 + 16i across c and −1.3 + 21i along c. Depending on the polarisation, it reflects 49% across c and 56% along c, a contrast of 7 points.", "Between 0.5 and 5 eV, a small sphere of it in water absorbs with its most prominent peak at 4.16 eV, where its cross-section for each volume is 43 μm² per μm³ and ε is 0.38 + 7.6i for the polarisation that absorbs most. The sphere's plasmon needs ε₁ near −3.5 and a small ε₂.", "From 0.3 eV, the lowest energy that is looked at, to 1.37 eV, ε₁ is negative for one polarisation and positive for another, and that is the widest of several such stretches. But to count as hyperbolic it has to be larger in size than ε₂ in both, and no such range is 0.05 eV wide. Within that stretch it comes nearest at 0.52 eV, where ε is −40 + 65i across c and 27 + 42i along c."]}, "run_times": {"this_property": ["r²SCAN single point with independent-particle optics (16 atoms, 392 k-points, 176 bands, k·p interpolation between the k-points): 2.8 min on 4 vCPUs (Intel Xeon)."]}}